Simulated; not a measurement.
{"formula": "ZnSb", "space_group": "Pbca", "property": "relaxed structure and ground state", "method": {"name": "r²SCAN0", "program": "dft", "in_general": "The crystal is relaxed with density functional theory in a plane-wave PAW code, using r²SCAN0, a hybrid of r²SCAN with a quarter of exact exchange, with spin. DFT starts from a learned potential's guess (PET-MAD or PET-OMat) where that lies near the starting structure, and from the starting structure too where the guess goes far. A few collinear magnetic orders are tried wherever a moment survives, and the relaxation keeps the starting symmetry unless such an order lowers it. All this is at 0 K, for perfectly ordered crystals, without zero-point energy, spin–orbit coupling, a Hubbard U or long-range dispersion forces. Here r²SCAN relaxes each crystal first and searches its magnetic orders. r²SCAN0 then relaxes it again on a coarser k-mesh, and its energy is corrected to the usual mesh by the change that r²SCAN shows between the two. In HSE06, where we tested it, that leaves an error of about 2 meV per atom in an insulator, and up to 20 in a metal. Where both functionals give a crystal no moments and a gap of over 0.15 eV, and r²SCAN shows that the coarser mesh displaces its structure, that is corrected in the same way."}, "values": {"volume_Å3_per_atom": 24.31, "density_g_per_cm3": 6.39, "formation_energy_eV_per_atom": -0.149, "band_gap_eV": 1.4, "least_direct_gap_eV": 1.73, "magnetic_order": "none"}, "structure": {"cell": {"a": 6.182, "b": 7.736, "c": 8.132}, "sites": [["Zn", "8c", 0.0374, 0.1063, 0.1282], ["Sb", "8c", 0.1411, 0.5818, 0.8924]], "relaxed_in": "r²SCAN0", "starting_structure": "a measured one from the Crystallography Open Database", "before_relaxation": {"space_group": "Pbca", "cell": {"a": 6.218, "b": 7.741, "c": 8.115}, "sites": [["Zn", "8c", 0.0461, 0.1115, 0.1327], ["Sb", "8c", 0.142, 0.5841, 0.8917]]}}, "measured": ["Measured at an unlisted temperature: a = 6.218 Å, b = 7.741 Å and c = 8.115 Å (Wyckoff, Crystal Structures, volume 1, 1963; COD 9008882). The relaxed volume is 0.4% smaller. In the measured cell, the relaxed fractional coordinates put every atom within 0.08 Å of its measured place."], "notes_on_the_results": {"notes": ["Relaxed ZnSb: space group Pbca, 16 atoms in the primitive cell, 24.31 Å³ per atom, 6.39 g/cm³", "Neighbours: Zn has 4 Sb at 2.66 to 2.85 Å and 1 Zn at 2.70 Å. Sb has 4 Zn at 2.66 to 2.85 Å and 1 Sb at 2.78 Å.", "Formation energy: −0.149 eV per atom, from hcp Zn (space group P6_3/mmc) and rhombohedral Sb (space group R-3m).", "Magnetism: no moments.", "r²SCAN had relaxed the crystal to 24.45 Å³ per atom.", "Band gap (r²SCAN0): 1.40 eV, indirect, from a point near k = (0.44, 0, 0) to a point near k = (0, 0, 0.4). The least direct gap is 1.73 eV, at a point near k = (0.47, 0, 0). On this structure r²SCAN's gap is 0.38 eV, and its least direct gap is 0.70 eV. Here k is in the reciprocal axes of the conventional cell."]}, "run_times": {"this_calculation": ["r²SCAN single point, 5 runs (16 atoms): from 8 s (36 k-points) to 37 s (24 k-points, spin-polarised) on 4 vCPUs (AMD EPYC), summing to 1.8 min.", "r²SCAN relaxation (16 atoms, 48 k-points, 6 steps): 34 s on 16 vCPUs (AMD EPYC).", "r²SCAN0 relaxation (16 atoms, 36 k-points, 6 steps): 13 min on 16 vCPUs (AMD EPYC).", "r²SCAN single point with band energies, 3 runs (16 atoms, 72 k-points): from 11 s (bands at 37 k-points) to 16 s (bands at 94 k-points) on 16 vCPUs (AMD EPYC), summing to 41 s.", "r²SCAN single point with band energies, 2 runs (16 atoms, 72 k-points, bands at 7 k-points): 16 to 18 s each on 4 vCPUs (AMD EPYC).", "r²SCAN0 single point (16 atoms, 54 k-points): 2.5 min on 16 vCPUs (AMD EPYC).", "r²SCAN0 single point with band energies (16 atoms, 54 k-points, bands at 8 k-points): 8.1 min on 16 vCPUs (AMD EPYC).", "Together these used 6.7 vCPU-hours."]}}